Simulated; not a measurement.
{"formula": "Tl3TiCl7", "space_group": "Cm", "property": "electric field gradients and quadrupole couplings", "method": {"name": "r²SCAN+rVV10", "program": "dft", "known_error": "In our tests on 74 crystals, 83 quadrupole couplings of various elements lay typically 10% from the measured ones, and within 25% four times in five, though small ones can be far off."}, "notes": ["The gradients are for atoms at rest. Vzz is the tensor's principal value of largest size. A coupling is the size of eQVzz/h, for the isotope's tabulated quadrupole moment Q (Stone, IAEA, INDC(NDS)-0833, 2021). A site's number counts its element's sites in the structure's order.", "Spin–orbit coupling is left out, which can move the gradients at and beside Tl. In our tests it moved some heavy elements' by next to nothing, and Bi's in Bi₂Se₃ by over half.", "We haven't compared a gradient at Tl1 and Tl2 with measurement, so the known error doesn't cover it.", "The remaining notes are on the crystal's structure and ground state.", "The gap of a halide in r²SCAN+rVV10 is typically 25 to 35% too narrow, by our tests."], "caution": "The crystal's structure or ground state is in some doubt; see the notes after the results.", "values": {"sites": {"Tl1": {"Vzz_1e21_V_per_m2": -25.7, "asymmetry": 0.48}, "Tl2": {"Vzz_1e21_V_per_m2": -13.4, "asymmetry": 0.2}, "Ti": {"Vzz_1e21_V_per_m2": 0.32, "asymmetry": 0.77, "isotope": "49Ti", "quadrupole_coupling_size_MHz": 1.94, "highest_NQR_line_MHz": 0.389}, "Cl1": {"Vzz_1e21_V_per_m2": 7.12, "asymmetry": 0.12, "Vzz_axis": "towards a neighbouring Ti", "isotope": "35Cl", "quadrupole_coupling_size_MHz": 14.1, "highest_NQR_line_MHz": 7.05}, "Cl2": {"Vzz_1e21_V_per_m2": 6.31, "asymmetry": 0.31, "Vzz_axis": "towards a neighbouring Ti", "isotope": "35Cl", "quadrupole_coupling_size_MHz": 12.5, "highest_NQR_line_MHz": 6.33}, "Cl3": {"Vzz_1e21_V_per_m2": -6.71, "asymmetry": 0.71, "Vzz_axis": "at 89° to its shortest bond (to Tl)", "isotope": "35Cl", "quadrupole_coupling_size_MHz": 13.3, "highest_NQR_line_MHz": 7.16}, "Cl4": {"Vzz_1e21_V_per_m2": 7.98, "asymmetry": 0.4, "Vzz_axis": "towards a neighbouring Ti", "isotope": "35Cl", "quadrupole_coupling_size_MHz": 15.8, "highest_NQR_line_MHz": 8.09}, "Cl5": {"Vzz_1e21_V_per_m2": 8.24, "asymmetry": 0.25, "Vzz_axis": "towards a neighbouring Ti", "isotope": "35Cl", "quadrupole_coupling_size_MHz": 16.3, "highest_NQR_line_MHz": 8.22}}}, "structure": {"cell": {"a": 9.54, "b": 9.788, "c": 7.323, "beta": 112.78}, "sites": [["Tl", "2a", 0, 0, 0], ["Tl", "4b", 0.0285, 0.2554, 0.4421], ["Ti", "2a", 0.518, 0, -0.0669], ["Cl", "2a", 0.3756, 0, 0.1293], ["Cl", "2a", 0.6595, 0, 0.7264], ["Cl", "2a", 0.9864, 0, 0.6165], ["Cl", "4b", 0.1834, 0.3295, 0.1264], ["Cl", "4b", 0.3643, 0.1725, 0.7322]], "relaxed_in": "r²SCAN+rVV10", "starting_structure": "a calculated one from the Alexandria database"}, "ground_state": {"method": "r²SCAN+rVV10", "program": "dft", "energy_above_hull_meV_per_atom": 71, "magnetic_order": "none"}, "notes_on_the_results": {"notes": ["By Löwdin's projections, Cl1's p orbital along the axis of Vzz holds 1.72 electrons, and the two across it 1.83 each on average; Cl4's p orbital along the axis of Vzz holds 1.71 electrons, and the two across it 1.84 each on average; Cl5's p orbital along the axis of Vzz holds 1.70 electrons, and the two across it 1.84 each on average. These counts move charge from anions to cations, so they compare only between sites with like neighbours, and to about 0.03 electron. In our tests an imbalance of under 0.2 electron followed the gradient poorly.", "The remaining notes are on the crystal's structure and ground state.", "The crystal's relaxation moved far from the starting structure.", "The crystal's strongest bonds, judged by their lengths, formed layers before its relaxation, and now form a three-dimensional network."]}, "run_times": {"this_property": ["r²SCAN+rVV10 single point with electric field gradients (11 atoms, 144 k-points): 21 s on 16 vCPUs (Intel Xeon).", "r²SCAN+rVV10 single point (11 atoms, 144 k-points): 24 s on 16 vCPUs (Intel Xeon).", "Together these used 12 vCPU-minutes."]}}